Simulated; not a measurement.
{"formula": "Ta5B6", "space_group": "Cmmm", "property": "vacancy", "of": {"defect": "Ta vacancy", "site": ["Ta", "2a", 0, 0, 0], "charge": 0}, "method": {"name": "r²SCAN supercell, relaxed in a fixed cell", "program": "dft", "known_error": "In 25 pure metals the vacancy's energy was 0.3 eV from the measured one on average and up to 1.1 eV off; no alloy or metallic compound was checked, and of magnetic compounds only two oxides, whose O vacancies were 0.3 and 0.9 eV too high."}, "notes": ["It is in a supercell of 99 atoms that repeats every 9.4 Å.", "In the compound the chemical potential of Ta is at most its element's, and wherever it is lower, the vacancy costs less by as much.", "An element's sites are numbered in the order in which the structure lists them.", "The values leave out spin–orbit coupling."], "structure": {"cell": {"a": 3.144, "b": 22.656, "c": 3.286}, "sites": [["Ta", "2a", 0, 0, 0], ["Ta", "4i", 0, 0.3857, 0], ["Ta", "4j", 0, 0.1944, 0.5], ["B", "4i", 0, 0.2733, 0], ["B", "4j", 0, 0.0825, 0.5], ["B", "4j", 0, 0.4604, 0.5]], "relaxed_in": "r²SCAN", "starting_structure": "a measured one from the Crystallography Open Database"}, "values": {"formation_energy_with_its_atom_put_in_its_element_eV": 2.46, "the_same_with_no_atom_moved_eV": 2.67, "element_as": "bcc Ta (space group Im-3m)", "change_of_net_moment_muB": 0.0}, "ground_state": {"method": "r²SCAN", "program": "dft", "energy_above_hull_meV_per_atom": 0, "magnetic_order": "none"}, "notes_on_the_results": {"notes": ["Of the sites that DFT relaxed, the cheapest is Ta1.", "Relaxing moves the nearest atoms: 12 B by 0.05 Å inwards on average.", "A learned potential (PET-OMat) gave DFT its first guesses, and found no other low minimum by pushing the atoms around this vacancy. Also relaxed: Ta2, 1.04 eV higher (its largest move is B's 0.09 Å); Ta3, 1.42 eV higher (its largest move is B's 0.08 Å)."]}, "run_times": {"this_property": ["The learned potential PET-OMat, relaxations of a supercell with a vacancy (98 atoms, 3 defect positions): 35 s on 16 vCPUs (Intel Xeon).", "r²SCAN relaxation in a fixed cell, 4 runs (3×3×3 k-mesh): from 3.0 min (98 atoms, 4 steps) to 5.1 min (98 atoms, 5 steps) on 16 vCPUs (AMD EPYC), summing to 15 min.", "r²SCAN single point, 11 runs: from 18 s (11 atoms, 1,296 k-points) to 3.5 min (98 atoms, 3×3×3 k-mesh, spin-polarised) on 16 vCPUs (AMD EPYC), summing to 20 min.", "r²SCAN single point (11 atoms, 243 k-points): 4 s on 4 vCPUs (AMD EPYC).", "Together these used 9.3 vCPU-hours.", "Its runs, timed or not, include those on the perfect crystal, but not any shared ones behind its element's energy."]}}